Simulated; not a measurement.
{"formula": "CsLiNbCl6", "space_group": "P-31c", "property": "orbital make-up of the electronic states", "method": {"name": "r²SCAN+rVV10, with Löwdin's projections of the states", "program": "our DFT code", "known_error": "In our tests on 61 crystals, our DFT code and VASP agreed within 0.05 eV on a centre and 1 point on a share nine times in ten, but another choice of orbitals often changes a share by 10 to 60% of itself, and typically moves a centre by 0.1 eV, or by 0.3 for an early metal's d and 0.7 for a metal's p."}, "notes": ["Our DFT code projects the states on free atoms' orbitals, made orthogonal by Löwdin's method, and our own script averages over energy, so counts and shares are approximate.", "A shell's centre is the mean energy of the middle 80% of its filled states, over all its element's atoms, and its marks are the means around their 10% and 90% points. Its count includes its share of the bonds, so a formally empty shell has one too.", "Energies are from the valence-band top, and states are counted down to −17 eV. A shell may have gaps between its marks, so its centre is a mean and needn't be a level. Weight in a distant band can pull a mark far out, and the centre too.", "The shares of the highest filled and the lowest empty state are means over any states that are degenerate with them. Those within 0.3 eV can differ, since a flatter band nearby can outweigh that state.", "The rest of the states lies in shells that aren't named, such as most elements' outer s, or in no orbital, as between the atoms. Most metals' empty p shells aren't projected on, so their neighbours' counts and shares take in part of that weight.", "The empty d shell of Cs isn't projected on, so the other atoms' shares take in part of that weight.", "These states are calculated without spin–orbit coupling, which would split Cs 5p.", "The remaining notes are on the crystal's structure and ground state.", "Without a U, the gap in r²SCAN+rVV10 of a compound with moments on an open d shell can be several times too narrow.", "r²SCAN+rVV10 can choose the wrong magnetic order, or give one to a crystal that really has none."], "caution": "The crystal's structure or ground state is in some doubt; see the notes after the results.", "structure": {"cell": {"a": 6.463, "c": 15.332}, "sites": [["Cs", "2b", 0, 0, 0], ["Li", "2c", "1/3", "2/3", 0.25], ["Nb", "2d", "2/3", "1/3", 0.25], ["Cl", "12i", 0.0116, 0.3771, 0.659]], "relaxed_in": "r²SCAN+rVV10", "starting_structure": "a calculated one from the Alexandria database"}, "values": {"filled_shells": {"Cs 5p": {"electrons_per_atom": 6.0, "centre_eV": -8.36, "lower_mark_eV": -8.4, "upper_mark_eV": -8.0}, "Nb 4d": {"electrons_per_atom": 3.5, "centre_eV": null, "lower_mark_eV": null, "upper_mark_eV": 0.0}, "Cl 3p": {"electrons_per_atom": 5.5, "centre_eV": -3.8, "lower_mark_eV": -5.2, "upper_mark_eV": -2.7}}, "shares_within_0.3_eV_of_the_valence_band_top_percent": {"Nb 4d": 69, "Cl 3p": 26, "the rest": 5}, "shares_within_0.3_eV_of_the_conduction_band_bottom_percent": {"Nb 4d": 72, "Cl 3p": 23, "the rest": 4}, "shares_of_the_highest_filled_state_percent": {"Nb 4d": 68, "Cl 3p": 28, "the rest": 4}, "shares_of_the_lowest_empty_state_percent": {"Nb 4d": 73, "Cl 3p": 21, "the rest": 6}, "other_spins_edge_below_the_valence_band_top_eV": 2.58, "other_spins_edge_above_the_conduction_band_bottom_eV": 0.44, "top_and_bottom_have_opposite_spins": false}, "ground_state": {"method": "r²SCAN+rVV10", "program": "our DFT code", "energy_above_hull_meV_per_atom": 68, "magnetic_order": "ferromagnetic", "kind_of_order_is_decided_in_this_method": false}, "notes_on_the_results": {"notes": ["Part of Nb 4d lies far down, among the s bands, which pull its lower mark down to −11.3 eV, and can pull its centre too, which comes out at −4.38 eV, so neither is given as a value.", "The highest energy at which Cs 5p holds most of the states is −8.32 eV, and the next band begins 2.75 eV above that.", "The remaining notes are on the crystal's structure and ground state.", "The magnetic order is undecided, since the lowest states are too close to rank with confidence."]}, "run_times": {"this_property": ["Our DFT code, r²SCAN+rVV10 single point with density of states (18 atoms, 108 k-points, 400-point k-mesh for the density of states, spin-polarised): 70 s on 16 vCPUs (Intel Xeon)."]}}